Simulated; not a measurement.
{"formula": "CoSbO2Br", "space_group": "P2_1/m", "property": "effective masses", "method": {"name": "r²SCAN+U+rVV10 without spin–orbit coupling or phonons, as the bare bands' conductivity masses, averaged over each edge's carriers at 300 K", "program": "The DFT code and BoltzTraP2 26.3.1"}, "notes": ["A carrier's mass is the harmonic mean over directions.", "The distance to the next band is the least at one k-point, among the states within 0.1 eV of the edge.", "The masses are averaged over magnetic domains.", "Spin–orbit coupling on its heavy atoms can change the masses markedly.", "The moments are held in their order, which a real crystal may have lost at 300 K. Another order, even of nearly the same energy, can halve or double a heavy mass.", "These masses can depend strongly on the U, and with the same U two codes differed by a quarter in one of our tests. Real carriers in such a crystal may hop as small polarons, which are left out.", "The remaining notes are on the crystal's structure and ground state.", "In our tests on oxides, the gap in r²SCAN with a U missed measured ones by 0.5 eV on average, and was about as often too wide as too narrow.", "r²SCAN+U+rVV10 can choose the wrong magnetic order, or give one to a crystal that really has none."], "caution": "Some of these results are doubtful; see the notes after them.", "values": {"electron_mass_mₑ": 7.3, "electron_masses_by_direction_mₑ": {"normal to the ab plane": 5.2, "along b": 6.7, "along a": 14}, "electron_density_of_states_mass_mₑ": 11, "effective_density_of_conduction_states_at_300_K_per_cm3": 9.2e+20, "distance_to_the_next_conduction_band_of_its_spin_eV": 0.0, "hole_mass_mₑ": 1.1, "hole_masses_by_direction_mₑ": {"at 8° from [101]": 0.63, "along b": 1.0, "at 20° from [10−1]": 5.0}, "hole_density_of_states_mass_mₑ": 1.5, "effective_density_of_valence_states_at_300_K_per_cm3": 4.7e+19, "distance_to_the_next_valence_band_of_its_spin_eV": 0.77}, "structure": {"cell": {"a": 6.069, "b": 3.777, "c": 7.525, "beta": 76.47}, "sites": [["Co", "2e", 0.1572, 0.25, 0.0808], ["Sb", "2e", 0.1774, 0.25, 0.6032], ["O", "2e", -0.0095, 0.25, 0.8639], ["O", "2e", 0.9861, 0.25, 0.392], ["Br", "2e", 0.5306, 0.25, 0.182]], "relaxed_in": "r²SCAN+U+rVV10 (U = 2.3 eV on Co)", "starting_structure": "a calculated one from the Alexandria database"}, "ground_state": {"method": "r²SCAN+U+rVV10", "program": "dft", "energy_above_hull_meV_per_atom": 47, "magnetic_order": "antiferromagnetic"}, "notes_on_the_results": {"notes": ["Two bands of one spin meet at the conduction bottom, to within 5 meV.", "The magnetic cell is twice as large as the crystal's primitive cell. That folds the bands, so the next band can be the same one, brought from another wavevector.", "The remaining notes are on the crystal's structure and ground state.", "The crystal's relaxation moved far from the starting structure.", "The lowest calculated mixture of competing phases rests on the fitted energy of Co, with which that metal's compounds are usually off by 0.1 eV for each of its atoms, and seldom by over 0.3. Alloys and other metal-rich compounds of Co are left out in r²SCAN+U+rVV10, and one of them might lower the mixture.", "In its magnetic order, a distortion strains the crystal by up to 0.2%, which is averaged out in the structure that is given."], "on_the_method": {"known_error": "We have no test on magnets or on bands as narrow as its electrons', whose masses depend strongly on the functional and the U, and whose real carriers often hop as small polarons."}}, "run_times": {"this_property": ["r²SCAN+U+rVV10 single point with band energies, 6 runs (20 atoms, 120 k-points, spin-polarised): from 31 s (bands at 1 k-point) to 3.4 min (bands at 288 k-points) on 16 vCPUs (Intel Xeon), summing to 9.7 min.", "BoltzTraP2, band interpolation and Boltzmann transport (20 atoms, 16 bands, 603 irreducible k-points): 10 s on 4 vCPUs (AMD EPYC).", "Together these used 2.6 vCPU-hours."]}}